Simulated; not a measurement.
{"formula": "MgNiIrSn", "space_group": "F-43m", "property": "Bader charges", "method": {"name": "r²SCAN, with Bader's analysis of the density", "program": "our DFT code", "known_error": "In our tests on over 100 crystals, our DFT code's and VASP's mean charges of an element differed by 0.01 e in the median, and by about 0.3 e at most, in perchlorates, where our DFT code's match a calculation with all the electrons."}, "notes": ["A Bader charge is not an oxidation state: in a salt it's usually smaller, and in an alloy it also counts how the atoms share the space.", "Our own script averages the atoms' charges, and gives any maximum of the density on a bond between two like atoms of a non-metal or metalloid to those atoms.", "Electrons between the atoms, as in an electride, count as an atom's unless the density has a maximum there.", "The values leave out spin–orbit coupling."], "caution": "The crystal's structure or ground state is in some doubt; see the notes after the results.", "values": {"mean_charges_e": {"Mg": 1.62, "Ni": -0.36, "Ir": -1.78, "Sn": 0.52}, "mean_basin_volumes_Å3": {"Mg": 5.1, "Ni": 14.6, "Ir": 24.4, "Sn": 16.7}}, "structure": {"cell": {"a": 6.241}, "sites": [["Mg", "4a", 0, 0, 0], ["Ni", "4c", 0.25, 0.25, 0.25], ["Ir", "4d", 0.75, 0.75, 0.75], ["Sn", "4b", 0.5, 0.5, 0.5]], "relaxed_in": "r²SCAN", "starting_structure": "a calculated one from the Alexandria database"}, "ground_state": {"method": "r²SCAN", "program": "our DFT code", "energy_above_hull_meV_per_atom": 63, "magnetic_order": "none", "kind_of_order_is_decided_in_this_method": false}, "notes_on_the_results": {"notes": ["The remaining notes are on the crystal's structure and ground state.", "The magnetic order is undecided, since the lowest states are too close to rank with confidence."]}, "run_times": {"this_property": ["Our DFT code, r²SCAN single point with Bader charges (4 atoms, 15×15×15 k-mesh): 25 s on 4 vCPUs (Intel Xeon)."]}}